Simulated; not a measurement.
{"formula": "K2AuO2", "space_group": "I4/mmm", "property": "magnetic ground state among collinear orders", "method": {"name": "r²SCAN", "program": "dft", "known_error": "On insulators without a U in our tests, it told rightly whether a magnet has a net moment or is an antiferromagnet in 124 of 135, missed measured ordered moments by 0.4 μB on average, and gave an order to 9 of 22 that really have none. Its competing phases and elements may have used any of our builds. Put on one zero, their energies agreed within 0.13 meV per atom in nine of ten, but about one magnetic run in fifty ended in another state."}, "notes": ["The moments are spins alone, and a site's is that within a sphere whose radius is about 0.4 of its atom's shortest bond.", "The values with spin–orbit coupling rest on a further run, with no atom moved and the spins started along c. All the others leave it out.", "Where the moments lie on non-metals, the gap in r²SCAN can be far narrower than a hybrid functional's."], "caution": "Some of these results are doubtful; see the notes after them.", "values": {"magnetic_order": "antiferromagnetic", "kind_of_order_is_decided_in_this_method": true, "net_moment_μB_per_formula_unit": 0.0, "site_moments_μB": {"Au": [0.23, -0.23], "O": [0.33, -0.33]}, "with_spin_orbit": {"sizes_of_spin_moments_μB": {"Au": 0.24, "O": 0.32}}, "without_it_on_the_same_k_points": {"sizes_of_spin_moments_μB": {"Au": 0.23, "O": 0.33}}, "list_of_orders": [{"order": "the ground state's order (spins opposed in all of the Au–Au pairs at 3.84 Å, all at 4.02 Å and half at 7.27 Å)", "energy_meV_per_magnetic_atom": -6.0}, {"order": "spins opposed in all of the Au–Au pairs at 3.84 Å, none at 4.02 Å and half at 7.27 Å", "energy_meV_per_magnetic_atom": -5.3}, {"order": "parallel spins", "energy_meV_per_magnetic_atom": 0}, {"order": "spins opposed in none of the Au–Au pairs at 3.84 Å, all at 4.02 Å and half at 7.27 Å", "energy_meV_per_magnetic_atom": 0.5}]}, "structure": {"cell": {"a": 3.931, "c": 13.433}, "sites": [["K", "4e", 0, 0, 0.3426], ["Au", "2a", 0, 0, 0], ["O", "4e", 0, 0, 0.1428]], "relaxed_in": "r²SCAN", "starting_structure": "a calculated one, made by putting other elements into a structure from the Materials Project or the Crystallography Open Database and relaxing it with the learned potential PET-OMat"}, "ground_state": {"method": "r²SCAN", "program": "dft", "energy_above_hull_meV_per_atom": 36}, "notes_on_the_results": {"notes": ["By their coarse meshes of k-points, the list's energies can be several meV off.", "Spins are opposed in all of the Au–Au pairs at 3.93 Å and in none at 5.56 Å. The spins form alternating (110) layers, 2.8 Å apart.", "This is the lowest state found from 14 collinear starts. The list's distances and energies, per Au, are from rougher runs with fewer k-points, on one structure close to the final one. With the two compared states relaxed and with the full k-points, this state lies 5.8 meV per Au below parallel spins. The list leaves out further states, from +1.3 up.", "The starting structure's symmetry leaves electrons in a partly filled degenerate level, so strains that split it were tried too, and led to this state. Parallel spins weren't found with the same distortion, so the small difference between the two may hold more than a coupling of the spins.", "A distortion to a lower symmetry strains the crystal by up to 2.4%, which is averaged out in the structure that is given."]}}